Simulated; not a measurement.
{"formula": "LiAuThTe3", "space_group": "Cmcm", "property": "Mössbauer parameters", "of": {"nucleus": "197Au"}, "method": {"name": "r²SCAN+rVV10", "program": "dft", "known_error": "Those of linear gold(I) were 11 to 38% too small, and those of square-planar gold(III) up to 1.9 mm/s off, most of all where the measured one is near zero."}, "notes": ["Spin–orbit coupling is left out, which can move the gradients at and beside Au, Th and Te. In our tests it moved some heavy elements' by next to nothing, and Bi's in Bi₂Se₃ by over half.", "The remaining notes are on the crystal's structure and ground state.", "Without spin–orbit coupling, a narrow gap in r²SCAN+rVV10 of a compound of Sb, Te, Hg or Tl can be too wide as well as too narrow."], "values": {"sites": {"Au": {"isomer_shift_mm_per_s": null, "quadrupole_splitting_mm_per_s": 0.09, "Vzz_1e21_V_per_m2": 0.89, "asymmetry": 0.15, "Vzz_axis": "along b"}}}, "structure": {"cell": {"a": 4.275, "b": 14.851, "c": 11.358}, "sites": [["Li", "4c", 0, 0.1697, 0.25], ["Au", "4c", 0, 0.5259, 0.25], ["Th", "4a", 0, 0, 0], ["Te", "4c", 0, 0.9058, 0.25], ["Te", "8f", 0, 0.3526, 0.565]], "relaxed_in": "r²SCAN+rVV10", "starting_structure": "a calculated one from the Open Quantum Materials Database"}, "ground_state": {"method": "r²SCAN+rVV10", "program": "dft", "energy_above_hull_meV_per_atom": 39, "magnetic_order": "none"}, "notes_on_the_results": {"notes": ["The parameters are for atoms at rest. Velocities are for the γ ray of 77.3 keV. The splitting has the sign of eQVzz, for the ground level's tabulated quadrupole moment Q of +547 mb (Stone, IAEA, INDC(NDS)-0833, 2021).", "At Au the isomer shift comes out as +0.45 mm/s.", "By Löwdin's projections in the DFT code, Au's d orbitals hold 9.71 electrons, and dxy + dx²−y² − (dxz + dyz)/2 − dz² is −0.01, with z along the axis of Vzz. These counts move charge from anions to cations, so they compare only between sites with like neighbours, and to about 0.03 electron. A positive imbalance makes Vzz more positive, but uneven p orbitals, which aren't counted, often outweigh it.", "The isomer shift is against a source in Pt, from the density at the nucleus by a straight line that is fitted to the measured shifts of 12 sites. It misses those by nearly a fifth of their range, so the shift isn't given as a value."]}, "run_times": {"this_property": ["r²SCAN+rVV10 single point with electric field gradients (12 atoms, 120 k-points): 16 s on 4 vCPUs (Intel Xeon).", "r²SCAN+rVV10 single point (12 atoms, 120 k-points): 51 s on 4 vCPUs (Intel Xeon).", "Together these used 4.5 vCPU-minutes."]}}